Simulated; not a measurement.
{"formula": "PbS", "space_group": "Fm-3m", "property": "the electronic and static permittivities, Born charges and optical vibrations at Γ", "method": {"name": "a repeat of the dielectric response, starting from the crystal as relaxed in r²SCAN+rVV10", "program": "VASP 6.6.1", "the_first_calculation_was_run_in": "r²SCAN+rVV10", "as_run": ["The electronic permittivity wasn't repeated. In r²SCAN+rVV10 the least direct gap is only 0.59 eV, and under 1 eV VASP's response needs more k-points than we give it time for. The ions' part of the permittivity wasn't repeated."], "the_first_calculation_in_general": "Perturbation theory gives the electronic permittivity and, except in most magnets, the Born charges. Where it can't take the ground state's functional, another stands in. Harmonic vibrations give the ions' part. Against measurements, r²SCAN's electronic permittivity was typically 5% off (HSE06's 2%), at worst 31% high or 66% low, and the top frequency 3%. Across 120 crystals, r²SCAN's static permittivity was typically 4% off below 20, and 21% above. Our DFT code gives the electrons' response and force constants. A repeat uses VASP. Our own scripts take slopes where runs give only forces or Berry phases, impose symmetry and sum rules, find the modes, and apply Gonze and Lee's formulas."}, "notes": ["VASP calculated the vibrations at Γ from displacements in r²SCAN+rVV10, for the crystal as our DFT code relaxed it."], "caution": "Some of these results are doubtful; see the notes after them.", "structure": {"cell": {"a": 5.941}, "sites": [["Pb", "4a", 0, 0, 0], ["S", "4b", 0.5, 0.5, 0.5]], "relaxed_in": "r²SCAN+rVV10", "starting_structure": "a measured one from the Crystallography Open Database"}, "values": {"lowest_optical_vibration_at_Γ_in_cm⁻¹": 63, "highest_vibration_at_Γ_without_the_longitudinal_shift_in_cm⁻¹": 63}, "notes_on_the_results": {"notes": ["The electronic permittivity wasn't repeated. In r²SCAN+rVV10 the least direct gap is only 0.59 eV, and under 1 eV VASP's response needs more k-points than we give it time for. The ions' part of the permittivity wasn't repeated.", "The Born charges weren't repeated either, so only the lowest and highest transverse frequencies count as repeated.", "Optical vibrations at Γ in cm⁻¹: 63 (×3). Its kinetic energy is 87% S and 13% Pb. In a polar crystal these are the transverse frequencies."]}, "run_times": {"this_calculation": ["VASP, r²SCAN+rVV10 forces in one displaced cell for Γ phonons, 2 runs (2 atoms, 9×9×9 k-mesh): 73 to 83 s each on 16 vCPUs."]}}